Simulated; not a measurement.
{"formula": "MgTiO3", "space_group": "R3c", "property": "dielectric response", "method": {"name": "r²SCAN perturbation theory, at 0 K", "program": "dft", "known_error": "In our tests against measurements, in r²SCAN, electronic permittivities under 5, in transition metals' compounds, were typically 10% off (4 crystals), and static ones from 20 to 40 were 16% off (20, mostly measured at room temperature)."}, "notes": ["The indices and the reflectance, at normal incidence, hold well below the gap and above the vibrations, and the polarisability is by Clausius and Mossotti's relation. A single permittivity is a mean over directions, and the single index and the reflectance follow from the mean electronic permittivity. The principal indices are listed lowest first, and the birefringence is their spread.", "Tensors have x along a and y in the plane of a and b, and a Born tensor is that of the atom at its site's listed position, with a row for each direction of the field.", "The listed frequencies are harmonic, at Γ and transverse, with each degenerate set given once. Stability away from Γ wasn't calculated.", "The static permittivity is for a cell that keeps its shape, so it leaves out any part from a piezoelectric strain.", "The remaining notes are on the crystal's structure and ground state.", "In a wide-gap oxide of Ti, V, Nb, Ta, Mo or W, the gap in r²SCAN is typically 0 to 15% below the measured edge of absorption, by our tests."], "caution": "The crystal's structure or ground state is in some doubt; see the notes after the results.", "values": {"static_permittivity": 21.9, "electronic_permittivity": 4.69, "ionic_permittivity": 17.2, "refractive_index": 2.17, "principal_refractive_indices": [2.09, 2.203, 2.203], "birefringence": 0.113, "reflectance_below_the_gap": 0.136, "electronic_polarisability_Å3_per_formula_unit": 6.71, "static_permittivity_tensor": [[24.3, 0, 0], [0, 24.3, 0], [0, 0, 16.9]], "electronic_permittivity_tensor": [[4.85, 0, 0], [0, 4.85, 0], [0, 0, 4.37]], "born_charges_e": [{"site": "Mg", "mean": 2.15, "tensor": [[2.24, 0.41, 0], [-0.41, 2.24, 0], [0, 0, 1.97]]}, {"site": "Ti", "mean": 5.31, "tensor": [[5.62, 0.99, 0], [-0.99, 5.62, 0], [0, 0, 4.7]]}, {"site": "O", "mean": -2.49, "tensor": [[-1.76, 0.25, 0.18], [0.34, -3.48, -1.21], [0.24, -1.11, -2.22]]}], "infrared_active_frequencies_cm-1": [250, 286, 301, 308, 320, 333, 365, 408, 449, 461, 590, 601, 628], "permittivity_that_each_adds": [6.23, 0.31, 3.06, 0.25, 1.06, 0.01, 0.87, 3.29, 0.26, 0.21, 0.89, 0.62, 0.13], "other_optical_frequencies_cm-1": [253, 392, 440, 521, 797], "highest_polar_longitudinal_frequency_cm-1": 834}, "measured": ["Measured on MgTiO3 (R-3): highest zone-centre phonon 714 cm⁻¹ (powder, 293 K, Raman spectroscopy).", "Measured on MgTiO3 (geikielite (hexagonal), R-3): refractive index 2.19 (mean index).", "Measured on MgTiO3 (R-3): static permittivity 17.", "Measured on MgTiO3 (R-3): static permittivity 16."], "structure": {"cell": {"a": 5.069, "c": 13.743}, "sites": [["Mg", "6a", 0, 0, 0], ["Ti", "6a", 0, 0, 0.2141], ["O", "18b", 0.0425, 0.3465, 0.2734]], "relaxed_in": "r²SCAN", "starting_structure": "a calculated one from the Materials Cloud three-dimensional crystals database, as copied in the data set Massive Atomic Diversity"}, "ground_state": {"method": "r²SCAN", "program": "dft", "energy_above_hull_meV_per_atom": 21, "magnetic_order": "none"}, "notes_on_the_results": {"notes": ["Of the 17.2 that the ions add to the mean permittivity, 6.23 comes from the vibration at 250 cm⁻¹ (kinetic energy 68% O and 27% Ti), 3.29 from that at 408 cm⁻¹ (60% O and 38% Mg) and 3.06 from that at 301 cm⁻¹ (61% O and 39% Ti). The polar vibrations' mean frequency, weighted by what each adds and taken over inverse squares, is 306 cm⁻¹.", "The lowest optical vibration's kinetic energy is 68% O and 27% Ti, and the highest one's 96% O.", "The remaining notes are on the crystal's structure and ground state.", "The crystal lies 21 meV per atom above another structure of this formula, a measured one (COD 9003758) in space group R-3."]}, "run_times": {"this_property": ["r²SCAN DFPT Γ-point phonons, permittivity and Born charges with their ground state (10 atoms, 108 k-points, 144-point k-mesh for the field's response in a reduced basis): 2.5 min on 16 vCPUs (Intel Xeon)."]}}